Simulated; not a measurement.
{"title": "A matched pair for the selective deposition of Mo: MoOF₄, with Hacac as the inhibitor, on W(110) and on Si₃N₄", "precursor": "MoOF₄ [tetrafluorooxomolybdenum]", "inhibitor": "Hacac [acetylacetone (enol)]", "co-reactant": "H₂ [hydrogen]", "series": ["Selective deposition: each precursor, after Hacac [acetylacetone (enol)], on two surfaces. The first is bare W(110), and the second is amorphous Si₃N₄ with 4.3 NH₂ and 4.3 NH per nm²", "Selective deposition: MoOF₄ [tetrafluorooxomolybdenum], after each inhibitor, on two surfaces. The first is bare W(110), and the second is amorphous Si₃N₄ with 4.3 NH₂ and 4.3 NH per nm²"], "method": "Plane-wave PAW DFT, on periodic slabs. Learned potentials quenched any glass and proposed the poses and paths, and r²SCAN+rVV10 refined the lowest, so it gives the structures, bond lengths and charges. The other functionals' energies are single points on those structures, with hybrids only where the slab has a gap. A lower pose or path may exist, and only a few sorts of first reaction were searched. On a layer those were up to three sorts at what is left of the surface, and one attack on the inhibitor.", "known_errors": "Such calculations failed our test of whether they predict a measured selectivity. A kinetic rule, which we fixed beforehand, turned their energies into a call of growth on one surface, on the other, or with no selectivity. It was right for 22 of 50 published cases (44%), where always saying “no selectivity” is right for 25. Of the 25 selective cases it got 6 and had 3 backwards, and it called 9 of the other 25 selective. Where all the functionals agreed it was right for 19 of 38. On 24 further cases it got 11, as does that same guess. This tests the slabs, the energies and that rule together, and says nothing of any one energy's accuracy. The simpler comparisons of rates that are given here weren't tested themselves, and neither they nor the methods' agreement should be read as a forecast of whether or where a film grows. Each surface is one small, ideal patch, which is taken to stay as it is. A rate is that of the most reactive site that was found, however scarce, so a face with few such sites can seem as reactive as one with many. Steps, grain boundaries, dirt, later reactions, the precursor's decomposition in the gas and the growth of nuclei are left out, so a ratio of first steps' rates isn't a film's selectivity. This method's transition states missed our check against measurements: r²SCAN+rVV10 put 18 of 19, mostly of small molecules on silicon and metals, lower against the gas than experiments do, and was off by 0.38 eV on average (76% of their mean size, or 3.7 decades in a rate at 250 °C), and rev-vdW-DF2 by 0.30 eV (59%). A second check judged r²SCAN+rVV10's mean errors by pass marks that we fixed beforehand. Its measurements are mostly of small molecules, and its desorptions mostly of weakly bound ones, near 200 K. The 55 free-energy barriers to desorption from metals were 22% off, mostly too high, which passes, but is no better than guessing one value for all (rev-vdW-DF2 was 30% off, mostly too low, and misses). Without Au and Ag r²SCAN+rVV10's error is 32%, which would miss. The 31 on bare oxides and graphite were 18% off, which passes (rev-vdW-DF2 was 29% off, and misses). The 20 prefactors of desorption were 1.5 decades off, mostly too high, which only just passes, but is no better than guessing one value for all. The 16 free-energy barriers to a first reaction on metals were 26% off, mostly too low, which misses (rev-vdW-DF2 was 26% off, mostly too low, and misses). The 14 free-energy barriers to a layer's decomposition on metals were 51% off, mostly too high, which misses, and is no better than guessing one value for all (rev-vdW-DF2 was 50% off, and misses). The worst was four times too high, in a perfect layer that left its fragments no free site, and 3 more layers gave no value. The 10 chances that a precursor reacts at a collision were 4.2 decades off, too high in 8, which misses, and is no better than guessing one value for all (rev-vdW-DF2 was 4.0 decades off, too high in 8, and misses). About half of those references are our estimates from the dose that saturates a face, whereas the calculation is for its best site. The 12 chances that H₂ or CH₄ reacts at a collision with a metal were 1.6 decades off, too high in 12, which passes (rev-vdW-DF2 was 1.0 decades off, too high in 10, and passes). The 43 full layers' densities were 27% off, which misses. On metals the outcome was right for 42 of 43 molecules that react on heating, and 18 of 27 that leave whole, which misses. Another 5 of its slowest cases hadn't ended. No rate was checked for a precursor of Mo, Ru or Hf, on a native oxide, or for any precursor on a layer. The Si₃N₄ slab isn't in its lowest form. The values here count from the slab as it was prepared, unless they say otherwise.", "definitions": "Energies are electronic ones, in eV, with no zero-point term. A binding energy, a top and a reaction energy count from the surface and the molecule apart, and are negative where they lie lower. A reaction's top is its highest saddle, or what stands in for one, and its products may lie higher still. Its barrier is that top above the whole molecule's bound state, as it's given. No barrier was searched between that state and the gas or a path's start, so the desorption barrier is taken as the binding's size. A reaction's values are those of the site where its path was followed, and its product may lie lower at another. A table of the fastest reaction's rates takes each method's own fastest at each temperature. But on a layer each reaction's way in from the gas was followed too, and gives the top where it's the harder step. A layer's loss counts from the intact layer, with any co-reactant apart. It's that of one of the better-held molecules, so a weaker one may go sooner, and the last ones later. A method that has no value for it is given r²SCAN+rVV10's in the fates. Those and the uptakes are a freshly dosed layer's, before any co-reactant. A star marks what is bound to the surface, and ·H a molecule or ligand that has taken up a hydrogen.", "rates": {"about": "Rates are by transition-state theory, from each named method's energies on r²SCAN+rVV10's structures, with a value for each temperature. The spread is the range of the methods' logarithms. rev-vdW-DF2 and optB88-vdW are close kin, so their agreement shows little. Gases are ideal, with their translation, rigid rotation, symmetry number and spin. Calculated vibrations are r²SCAN+rVV10's harmonic ones, of the whole molecule and of the surface's light atoms that it engages. A small imaginary one counts as real, and any under 50 cm⁻¹ is raised to that. Vibrations from the clean face are r²SCAN+rVV10's harmonic ones for the same sort of state without the inhibitor, so they leave out any entropy that crowding takes. Estimated vibrations come from a rule of ours, which turns a gas's rigid motions into soft vibrations and is fitted to calculated ones, so their prefactors are only typical ones. On 919 calculated states, most of them outside that fit, it misses the free energy's thermal part by 12% on average (about 13-fold in a rate at 280 °C), and by far more with bulky ligands, so it's shifted to match a like calculated state where there is one. Every site is taken to cover 0.2 nm², to match the calculated one, to ignore its neighbours and to trap each molecule that strikes it while it's empty. Desorption follows from that by detailed balance. “At once” marks a constant over kT/h, about 10¹³ s⁻¹, where this theory fails and no spread is given. A reaction's rate is how fast an unreacted site is converted for good, if that were its only reaction. A product can fall back until its by-product leaves, or until a further step uses it up, which is assumed to take a second. Only the time that a site spends unreacted is counted, so a rate can exceed that step's. A layer's group that leaves as a molecule counts as lost only once it's in the gas. An H atom that splits off an arriving molecule on a metal is assumed not to return. The rate includes the wait for a molecule, so it can't exceed the collisions, and methods that all reach that limit may still differ on the barrier. Tunnelling, other conformers and a weakly bound molecule's free gliding are left out, so the spread isn't the whole error. These are single steps on an ideal face, and not rates of growth.", "celsius": [250, 400, 550], "pressures_Pa": {"precursor": 10, "inhibitor": 100, "co-reactant": 100}}, "surfaces": {"W(110)": {"is": "bare W(110)", "work_function_eV": {"r²SCAN+rVV10": 4.99}}, "Si₃N₄": {"is": "amorphous Si₃N₄ with 4.3 NH₂ and 4.3 NH per nm²", "note": "This is one patch of 1.2 nm² of one glass, whose sites differ from each other and from other patches'. Its top has tetrahedra that share an edge, which may be unusually reactive.", "slab's_band_edges_from_the_vacuum_eV": {"r²SCAN+rVV10": {"highest_filled": -4.53, "lowest_empty": -0.76}, "HSE06-D3(BJ)": {"highest_filled": -5.15, "lowest_empty": -0.75}}}}, "precursor_on_the_clean_surfaces": {"W(110)": {"cell": "1.13 nm², 64 atoms before the gas, 3×3 k-points and 570 eV", "doubts": ["Some of these results are doubtful; see the notes after them."], "whole_molecule": {"held_by": "4 bonds between its Mo and the face's W, 3 bonds between its F and the face's W and 1 bond between its O and the face's W", "shortest_distances_Å": {"its Mo to the face's W": 2.69, "its F to the face's W": 2.0, "its O to the face's W": 2.01}, "its_most_stretched_bond": "Mo–F, by 22%", "bader_charge_of_the_bound_molecule_e": -1.71, "binding_energy_eV": {"r²SCAN+rVV10": -4.13, "rev-vdW-DF2": -3.56, "optB88-vdW": -3.6, "spread": "0.57 eV (14%)"}, "vibrations": "calculated", "desorption": {"log10_prefactor_per_second_at_400_C": 17.4, "log10_rate_constant_per_second": {"r²SCAN+rVV10": [-21.2, -12.6, -7.1], "rev-vdW-DF2": [-15.8, -8.3, -3.7], "optB88-vdW": [-16.2, -8.7, -3.9], "spread": [5.4, 4.3, 3.4]}}}, "fastest_reaction_by_r²SCAN+rVV10_at_400_C": {"equation": "MoOF₄ → MoF₄* + O*", "doubts": ["Some of these results are doubtful; see the notes after them."], "sort": "scission of its Mo–O bond", "lengths_at_its_top_Å": {"Mo–O, parting": 2.35}, "bader_charge_of_the_gas's_atoms_at_its_end_e": -2.38, "barrier_eV": "Its top lies below the bound state that is given.", "top_eV": {"r²SCAN+rVV10": -4.27, "rev-vdW-DF2": -3.59, "optB88-vdW": -3.64, "spread": "0.68 eV (16%)"}, "reaction_energy_eV": {"r²SCAN+rVV10": -5.11, "rev-vdW-DF2": -4.41, "optB88-vdW": -4.43, "spread": "0.70 eV (14%)"}, "vibrations": "calculated", "notes_on_the_results": {"doubts": ["One of its bonds parts where no saddle was located, so its saddle is that of another stage."]}}, "log10_rate_of_the_fastest_reaction_per_site_per_second": {"r²SCAN+rVV10": [4.2, 4.2, 4.1], "rev-vdW-DF2": [4.2, 4.2, 4.1], "optB88-vdW": [4.2, 4.2, 4.1], "spread": [0.0, 0.0, 0.0]}, "other_reactions": [{"equation": "MoOF₄ → MoOF₃* + F*", "doubts": ["Some of these results are doubtful; see the notes after them."], "r²SCAN+rVV10": {"reaction_energy_eV": -4.86}, "notes_on_the_results": {"doubts": ["Another proposed path, which might be lower, came to nothing in DFT.", "A path with a saddle 0.25 eV lower was passed over, for its poorer product or its other stages."]}}], "notes_on_the_results": {"doubts": ["The bound molecule has a bond far longer than in the gas (Mo–F, by 22%), so it's only loosely called whole.", "One of its paths starts from a minimum at about -4.4 eV in r²SCAN+rVV10, which lies below the bound molecule but wasn't counted as whole. A molecule that settles there is held more firmly, and may face higher barriers, than is given."]}}, "Si₃N₄": {"cell": "1.16 nm², 105 atoms before the gas, 1×1 k-points and 570 eV", "doubts": ["Some of these results are doubtful; see the notes after them."], "whole_molecule": {"held_by": "1 bond between its Mo and the face's N and 1 hydrogen bond between its F and the face's H", "shortest_distances_Å": {"its Mo to the face's N": 2.41, "its F to the face's H": 2.14}, "bader_charge_of_the_bound_molecule_e": -0.18, "binding_energy_eV": {"r²SCAN+rVV10": -1.54, "rev-vdW-DF2": -1.34, "optB88-vdW": -1.53, "HSE06-D3(BJ)": -1.61, "spread": "0.27 eV (18%)"}, "vibrations": "calculated", "desorption": {"log10_prefactor_per_second_at_400_C": 16.9, "log10_rate_constant_per_second": {"r²SCAN+rVV10": [3.4, 6.4, 8.3], "rev-vdW-DF2": [5.3, 7.9, 9.5], "optB88-vdW": [3.5, 6.5, 8.4], "HSE06-D3(BJ)": [2.7, 5.9, 7.9], "spread": [2.6, 2.0, 1.6]}}}, "fastest_reaction_by_r²SCAN+rVV10_at_400_C": {"equation": "N–H* + MoOF₄ → N–MoOF₃* + HF", "sort": "exchange of its F with the face's N–H", "lengths_at_its_top_Å": {"N–H, parting": 4.7, "Mo–F, parting": 4.32, "Mo–N, forming": 1.88}, "barrier_eV": {"r²SCAN+rVV10": 0.87, "rev-vdW-DF2": 0.75, "optB88-vdW": 0.79, "HSE06-D3(BJ)": 0.76, "spread": "0.12 eV (14%)"}, "top_eV": {"r²SCAN+rVV10": -0.67, "rev-vdW-DF2": -0.59, "optB88-vdW": -0.74, "HSE06-D3(BJ)": -0.85, "spread": "0.26 eV (39%)"}, "reaction_energy_with_the_by_product_in_the_gas_eV": {"r²SCAN+rVV10": -0.35, "rev-vdW-DF2": -0.32, "optB88-vdW": -0.43, "HSE06-D3(BJ)": -0.65, "spread": "0.33 eV (94%)"}, "the_same_with_the_product_settled_to_a_lower_form_which_the_rates_do_not_use_eV": {"r²SCAN+rVV10": -0.56, "rev-vdW-DF2": -0.5, "optB88-vdW": -0.59, "HSE06-D3(BJ)": -0.81, "spread": "0.31 eV (55%)"}, "desorption_barrier_of_the_by_product_eV": {"r²SCAN+rVV10": 0.57, "rev-vdW-DF2": 0.54, "optB88-vdW": 0.57, "HSE06-D3(BJ)": 0.54, "spread": "0.03 eV (5%)"}, "vibrations": "calculated and estimated", "log10_prefactor_per_second_at_400_C": 14.2}, "log10_rate_of_the_fastest_reaction_per_site_per_second": {"r²SCAN+rVV10": [4.2, 4.1, 4.0], "rev-vdW-DF2": [4.2, 4.1, 3.9], "optB88-vdW": [4.2, 4.2, 4.1], "HSE06-D3(BJ)": [4.2, 4.2, 4.1], "spread": [0.0, 0.1, 0.2]}, "other_reactions": [{"equation": "MoOF₄ → MoOF₃* + F*, opening one of the face's Si–N bonds", "r²SCAN+rVV10": {"reaction_energy_eV": -1.67}, "notes_on_the_results": {"doubts": ["At 400 °C its product mostly falls back."]}}, {"equation": "MoOF₄ → MoOF₃* + F*", "r²SCAN+rVV10": {"top_eV": -0.46, "reaction_energy_eV": -2.1}, "notes_on_the_results": {"doubts": ["Bonds other than its own changed too, and the energies include that."]}}, {"equation": "N–H* + MoOF₄ → N–MoF₄(OH)*", "doubts": ["Some of these results are doubtful; see the notes after them."], "r²SCAN+rVV10": {"top_eV": -0.23, "reaction_energy_eV": -0.33}, "notes_on_the_results": {"doubts": ["At 400 °C its product mostly falls back.", "Its saddle is very loose, or another motion's."]}}], "notes_on_the_results": {"doubts": ["In r²SCAN+rVV10 the bound molecule closes the slab's gap, so part of an electron has probably moved between them, and the binding may depend more than usual on the cell and the functional."]}}}, "inhibitor_on_the_clean_surfaces": {"W(110)": {"cell": "1.13 nm², 64 atoms before the gas, 3×3 k-points and 540 eV", "whole_molecule": {"held_by": "2 bonds between its O and the face's W and 6 bonds between its C and the face's W", "shortest_distances_Å": {"its O to the face's W": 2.01, "its C to the face's W": 2.2}, "its_most_stretched_bond": "C–O, by 11%", "bader_charge_of_the_bound_molecule_e": -1.36, "binding_energy_eV": {"r²SCAN+rVV10": -3.12, "rev-vdW-DF2": -2.61, "optB88-vdW": -2.42, "spread": "0.70 eV (22%)"}, "vibrations": "calculated", "desorption": {"log10_prefactor_per_second_at_400_C": 20.3, "log10_rate_constant_per_second": {"r²SCAN+rVV10": [-9.7, -2.9, 1.3], "rev-vdW-DF2": [-4.7, 0.9, 4.4], "optB88-vdW": [-2.9, 2.3, 5.6], "spread": [6.8, 5.2, 4.3]}}}, "fastest_reaction_by_r²SCAN+rVV10_at_400_C": {"equation": "Hacac → C₅H₇O₂* + H*, by C–H scission", "doubts": ["Some of these results are doubtful; see the notes after them."], "sort": "scission of one of its C–H bonds", "lengths_at_its_top_Å": {"C–H, parting": 1.46}, "bader_charge_of_the_gas's_atoms_at_its_end_e": -1.91, "barrier_eV": {"r²SCAN+rVV10": 0.19, "rev-vdW-DF2": 0.18, "optB88-vdW": 0.21, "spread": "0.03 eV (16%)"}, "vibrations": "calculated", "log10_prefactor_per_second_at_400_C": 13.3, "notes_on_the_results": {"doubts": ["Its reaction energy is that of a lower form of the product, to which no way was calculated."]}}, "log10_rate_of_the_fastest_reaction_per_site_per_second": {"r²SCAN+rVV10": [5.4, 5.3, 5.3], "rev-vdW-DF2": [5.4, 5.3, 5.3], "optB88-vdW": [5.4, 5.3, 5.3], "spread": [0.0, 0.0, 0.0]}, "other_reactions": [{"equation": "Hacac → acac* + H*, by O–H scission"}]}, "Si₃N₄": {"cell": "1.16 nm², 105 atoms before the gas, 1×1 k-points and 540 eV", "whole_molecule": {"held_by": "2 hydrogen bonds between its O and the face's H", "shortest_distances_Å": {"its O to the face's H": 2.11}, "bader_charge_of_the_bound_molecule_e": 0.0, "binding_energy_eV": {"r²SCAN+rVV10": -0.72, "rev-vdW-DF2": -0.67, "optB88-vdW": -0.85, "HSE06-D3(BJ)": -0.76, "ωB97M-V": -0.76, "spread": "0.18 eV (25%)"}, "vibrations": "calculated", "desorption": {"log10_prefactor_per_second_at_400_C": 17.1, "log10_rate_constant_per_second": {"r²SCAN+rVV10": [11.6, 12.8, "at once"], "rev-vdW-DF2": [12.0, "at once", "at once"], "optB88-vdW": [10.3, 11.9, 12.8], "HSE06-D3(BJ)": [11.2, 12.5, "at once"], "ωB97M-V": [11.1, 12.5, "at once"], "spread": [1.7, null, null]}}}, "fastest_reaction_by_r²SCAN+rVV10_at_400_C": {"equation": "NH₂* + Hacac → acac* + NH₃ (one of its paths)", "doubts": ["Its top is the highest structure on the lowest way through all that DFT's search calculated, and may be no true saddle.", "Some of these results are doubtful; see the notes after them."], "sort": "condensation of its O–H with the face's N–H group", "lengths_at_its_top_Å": {"O–H, parting": 1.83, "H–N, forming": 1.02, "Si–O, forming": 1.73}, "barrier_eV": {"r²SCAN+rVV10": 1.0, "rev-vdW-DF2": 1.08, "optB88-vdW": 1.03, "HSE06-D3(BJ)": 1.06, "ωB97M-V": 0.92, "spread": "0.16 eV (16%)"}, "reaction_energy_with_the_by_product_in_the_gas_eV": {"r²SCAN+rVV10": -0.43, "rev-vdW-DF2": -0.37, "optB88-vdW": -0.56, "HSE06-D3(BJ)": -0.5, "ωB97M-V": -0.58, "spread": "0.21 eV (49%)"}, "vibrations": "calculated", "log10_prefactor_per_second_at_400_C": 11.9, "notes_on_the_results": {"doubts": ["An approximate top stands in for its transition state, so its rate is rough."]}}, "log10_rate_of_the_fastest_reaction_per_site_per_second": {"r²SCAN+rVV10": [-4.3, -3.4, -2.8], "rev-vdW-DF2": [-5.5, -4.3, -3.6], "optB88-vdW": [-3.4, -2.7, -2.2], "HSE06-D3(BJ)": [-4.5, -3.6, -2.9], "ωB97M-V": [-3.1, -2.4, -2.0], "spread": [2.4, 1.9, 1.6]}, "other_reactions": [{"equation": "Hacac → acac* + H*, by O–H scission, opening one of the face's Si–N bonds", "notes_on_the_results": {"doubts": ["At 400 °C its product mostly falls back."]}}, {"equation": "NH₂* + Hacac → acac* + NH₃ (one of its paths)", "r²SCAN+rVV10": {"reaction_energy_with_the_by_product_in_the_gas_eV": -0.04, "the_same_with_the_product_settled_to_a_lower_form_which_the_rates_do_not_use_eV": -0.2}}]}}, "inhibitor_layers": {"W(110)": {"form": "a layer of C₅H₇O₂ from Hacac, held by C–W and O–W bonds (Hacac → C₅H₇O₂* + ½ H₂)", "molecules_in_the_cell": 4, "molecules_per_nm2": 2.7, "height_Å": 4.1, "bonds_to_the_face": {"C–W": {"for_each_molecule": 4.0, "mean_Å": 2.34}, "O–W": {"for_each_molecule": 4.5, "mean_Å": 2.16}}, "share_of_the_face_hidden_from_above": 0.91, "widest_opening_from_above_Å": 1.3, "widest_opening_with_one_missing_Å": 5.1, "energy_of_adding_the_first_eV": {"r²SCAN+rVV10": -3.42, "rev-vdW-DF2": -3.03, "optB88-vdW": -3.04, "spread": "0.39 eV (11%)"}, "loss_by_H₂": {"equation": "C₅H₇O₂* + H₂ → Hacac + H*", "doubts": ["Some of these results are doubtful; see the notes after them."], "top_eV": {"r²SCAN+rVV10": 0.43, "rev-vdW-DF2": 0.52, "optB88-vdW": 0.63, "spread": "0.20 eV (47%)"}, "note": "In r²SCAN+rVV10 its top is crossed far faster than this, and the rate is set by the escape of what leaves.", "reaction_energy_with_the_by_product_adsorbed_eV": {"r²SCAN+rVV10": -0.29, "rev-vdW-DF2": -0.16, "optB88-vdW": -0.09, "spread": "0.20 eV (69%)"}, "reaction_energy_with_the_by_product_in_the_gas_eV": {"r²SCAN+rVV10": 2.28, "rev-vdW-DF2": 2.05, "optB88-vdW": 2.12, "spread": "0.23 eV (10%)"}, "vibrations": "calculated", "log10_rate_per_molecule_per_second": {"r²SCAN+rVV10": [-14.3, -7.2, -3.9], "rev-vdW-DF2": [-10.5, -5.3, -2.5], "optB88-vdW": [-10.8, -5.8, -2.9], "spread": [3.8, 1.9, 1.4]}, "notes_on_the_results": {"doubts": ["The layer is crowded, in that its weakest molecule gains 0.5 eV less than a lone one in r²SCAN+rVV10. Any one molecule's loss can relieve that, so a fast loss may only thin the layer."]}}}, "Si₃N₄": {"form": "a layer of C₅H₇O₂ from Hacac, held by O–Si bonds, in place of some of the face's NH₂ (Hacac + NH₂* → C₅H₇O₂* + NH₃)", "molecules_in_the_cell": 4, "molecules_per_nm2": 3.4, "height_Å": 4.0, "bonds_to_the_face": {"O–Si": {"for_each_molecule": 1.0, "mean_Å": 1.68}}, "hydrogen_bonds": {"the face's N–H to its O": {"for_each_molecule": 1.0, "mean_Å": 2.02}}, "share_of_the_face_hidden_from_above": 0.93, "widest_opening_from_above_Å": 1.2, "widest_opening_with_one_missing_Å": 3.9, "face's_protons_left_in_the_cell": {"N–H": 7}, "energy_of_adding_the_first_eV": {"r²SCAN+rVV10": -0.43, "rev-vdW-DF2": -0.37, "optB88-vdW": -0.56, "HSE06-D3(BJ)": -0.5, "ωB97M-V": -0.58, "spread": "0.21 eV (49%)"}, "notes_on_the_results": {"doubts": ["By r²SCAN+rVV10 this form wouldn't be taken up in 100 s at 100 Pa and then stay for a second, between 100 and 300 °C, so the layer may not form."]}}}, "precursor_on_a_full_layer": {"W(110)": {"cell": "1.48 nm², with 140 atoms in the slab and its layer, 2×2 k-points and a cutoff of 570 eV", "doubts": ["Some of these results are doubtful; see the notes after them."], "whole_molecule": {"held_by": "the charge that it has traded with the surface, with no bond or hydrogen bond, going by distances", "shortest_distances_Å": {"its Mo to an inhibitor's H": 2.81}, "height_of_its_Mo_above_the_undisturbed_layer's_highest_heavy_atom_Å": 2.3, "bader_charge_of_the_bound_molecule_e": -0.65, "binding_energy_eV": {"r²SCAN+rVV10": -1.15, "rev-vdW-DF2": -0.92, "optB88-vdW": -1.14, "spread": "0.23 eV (20%)"}, "vibrations": "estimated", "desorption": {"log10_prefactor_per_second_at_400_C": 15.9, "log10_rate_constant_per_second": {"r²SCAN+rVV10": [6.2, 8.4, 9.8], "rev-vdW-DF2": [8.4, 10.1, 11.2], "optB88-vdW": [6.3, 8.5, 9.8], "spread": [2.2, 1.7, 1.4]}}}, "fastest_reaction_by_r²SCAN+rVV10_at_400_C": {"equation": "MoOF₄ → MoOF₃* + F*", "doubts": ["Some of these results are doubtful; see the notes after them."], "sort": "scission of its Mo–F bond", "lengths_at_its_top_Å": {"Mo–F, parting": 2.57}, "barrier_eV": "Its top lies below the bound state that is given.", "reaction_energy_eV": {"r²SCAN+rVV10": -2.54, "rev-vdW-DF2": -1.72, "optB88-vdW": -1.8, "spread": "0.82 eV (32%)"}, "vibrations": "from the clean face and estimated", "notes_on_the_results": {"doubts": ["Other bonds changed too, or an inhibitor was pushed up, and the energies include that."]}}, "log10_rate_of_the_fastest_reaction_per_site_per_second": {"r²SCAN+rVV10": [4.2, 4.0, 1.3], "rev-vdW-DF2": [2.0, -1.5, -3.7], "optB88-vdW": [2.8, -0.9, -3.2], "spread": [2.2, 5.5, 5.0]}, "other_reactions": [{"equation": "[C₅H₇O₂]* + MoOF₄ → F* + [C₅H₇O₂]MoOF₃*, where the inhibitor's group is in square brackets", "doubts": ["Some of these results are doubtful; see the notes after them."], "r²SCAN+rVV10": {"reaction_energy_eV": -0.57}, "notes_on_the_results": {"doubts": ["At 400 °C its product mostly falls back.", "Its saddle wasn't followed down to the reactants and the products."]}}, {"equation": "MoOF₄ → its products* (Mo–O parted)", "doubts": ["Some of these results are doubtful; see the notes after them."], "r²SCAN+rVV10": {"reaction_energy_eV": -0.75}, "notes_on_the_results": {"doubts": ["No barrier was found.", "At 400 °C its product mostly falls back.", "That nothing hinders its way from the gas is the learned potential's finding alone."]}}], "notes_on_the_results": {"doubts": ["The bound precursor is partly or wholly an ion, with no bond to the face or the layer. Such ions repel, so this binding holds only for about one to a cell, and doesn't show that they would fill the sites. No hybrid checked that transfer of charge, which semilocal functionals tend to overstate."]}}, "Si₃N₄": "It isn't given here, since this layer isn't shown to stay at any of these temperatures, by any of the methods."}, "precursor_on_a_layer_with_one_molecule_missing": {"W(110)": {"cell": "1.48 nm², with 126 atoms in the slab and its layer, 2×2 k-points and a cutoff of 570 eV", "not_searched": ["No further reaction was searched, since in the learned potential the precursor reacts freely with the face itself."], "whole_molecule": {"held_by": "bonding of its Mo to the face's W, bonding of its O to the face's W and bonding of its F to the face's W", "shortest_distances_Å": {"its O to the face's W": 1.98, "its Mo to the face's W": 2.66}, "height_of_its_Mo_above_the_undisturbed_layer's_highest_heavy_atom_Å": -1.2, "bader_charge_of_the_bound_molecule_e": -1.93, "binding_energy_eV": {"r²SCAN+rVV10": -4.58, "rev-vdW-DF2": -3.96, "optB88-vdW": -4.08, "spread": "0.62 eV (14%)"}, "vibrations": "estimated", "desorption": {"log10_prefactor_per_second_at_400_C": 18.5, "log10_rate_constant_per_second": {"r²SCAN+rVV10": [-25.1, -15.3, -9.2], "rev-vdW-DF2": [-19.1, -10.7, -5.4], "optB88-vdW": [-20.3, -11.6, -6.1], "spread": [6.0, 4.6, 3.8]}}}, "fastest_reaction_by_r²SCAN+rVV10_at_400_C": {"equation": "MoOF₄ → MoF₄* + O*", "sort": "scission of its Mo–O bond", "lengths_at_its_top_Å": {"Mo–O, parting": 2.28}, "barrier_eV": {"r²SCAN+rVV10": 0.29, "rev-vdW-DF2": 0.3, "optB88-vdW": 0.3, "spread": "0.01 eV (3%)"}, "top_eV": {"r²SCAN+rVV10": -4.29, "rev-vdW-DF2": -3.66, "optB88-vdW": -3.78, "spread": "0.63 eV (15%)"}, "reaction_energy_eV": {"r²SCAN+rVV10": -5.24, "rev-vdW-DF2": -4.49, "optB88-vdW": -4.62, "spread": "0.75 eV (14%)"}, "vibrations": "from the clean face and estimated", "log10_prefactor_per_second_at_400_C": 13.2}, "log10_rate_of_the_fastest_reaction_per_site_per_second": {"r²SCAN+rVV10": [4.2, 4.1, 4.0], "rev-vdW-DF2": [4.2, 4.0, 3.6], "optB88-vdW": [4.2, 4.0, 3.6], "spread": [0.0, 0.1, 0.4]}}, "Si₃N₄": "It isn't given here, since this layer isn't shown to stay at any of these temperatures, by any of the methods."}, "comparison": {"about": "These are calculated steps on ideal slabs, and no forecast of whether or where a film grows, even where the methods agree. A rule that we built on such steps called 22 of 50 published cases of selective deposition rightly (44%), where always saying “no selectivity” gets 25. What follows comes from the same states as the rates above. The precursor's uptake is how often an empty site gains it for at least a second. Where the bound molecule stays that long, every collision is assumed to count, less any that a calculated saddle before that state turns back. Otherwise it's the collisions times the chance of its likeliest reaction that leaves its central atom there. It has a range where a product can fall back or carry that atom off, or where the whole molecule, if it ignored its neighbours, would fill most sites but leaves within a second, as the further step that uses that state up takes a second or no time. Where r²SCAN+rVV10 has a by-product leave within that second, its calculated exit is the further step, and gives no range. By our own criterion the inhibitor stays where a lone molecule takes the layer's form within 100 s at 100 Pa, and then can't return to the gas within a second. A form that loses an H to a metal, or an acidic one to a bare metallic nitride's N or a metal's adsorbed O (whose hop to the metal is assumed), stays instead unless it's over 0.2 eV uphill in free energy, with that H adsorbed or gone as H₂ at 0.1 Pa, and always where we lack the H's energy. The layer is then taken to be complete, unless heat removes one of its molecules, or takes one over the top of a scission on a metal (other than a β hydrogen's), within a second, which may only thin it, and the precursor then has no rate. Nor has it where a form that wouldn't last crosses such a top, or loses one of two fragments other than H, sooner than it returns to the gas. Otherwise, where no form stays the surface is taken to be clean, though a few molecules may still break there, and where only another form does, whose layer wasn't calculated, the precursor has no rate. A layer is full by our own cut-off on what a further molecule gains, and a missing molecule's site is as it was before the inhibitor came. Further bonds, cross-links and reactions of a molecule's leftover ligands are left out, and only a few sorts of loss were searched. A form that has given off a by-product is assumed not to return, though on a hydroxylated oxide it might, by taking a neighbouring OH's proton.", "the_inhibitor's_fate": {"W(110)": {"note": "These leave out its decomposition, which has no calculated rate.", "r²SCAN+rVV10": ["stays unless it decomposes", "stays unless it decomposes", "stays unless it decomposes"], "rev-vdW-DF2": ["stays unless it decomposes", "stays unless it decomposes", "stays unless it decomposes"], "optB88-vdW": ["stays unless it decomposes", "stays unless it decomposes", "stays unless it decomposes"]}, "Si₃N₄": {"r²SCAN+rVV10": ["reacts too slowly to stay", "reacts too slowly to stay", "reacts too slowly to stay"], "rev-vdW-DF2": ["reacts too slowly to stay", "reacts too slowly to stay", "reacts too slowly to stay"], "optB88-vdW": ["reacts too slowly to stay", "reacts too slowly to stay", "reacts too slowly to stay"], "HSE06-D3(BJ)": ["reacts too slowly to stay", "reacts too slowly to stay", "reacts too slowly to stay"], "ωB97M-V": ["reacts too slowly to stay", "reacts too slowly to stay", "reacts too slowly to stay"]}}, "log10_of_the_precursor's_uptake_on_W(110)_over_that_on_Si₃N₄": {"without the inhibitor": {"r²SCAN+rVV10": [0.0, 0.0, 0.1], "rev-vdW-DF2": [0.0, 0.1, 0.2], "optB88-vdW": [0.0, 0.0, 0.0], "spread": [0.0, 0.1, 0.2]}}, "at_400_C": {"the inhibitor": "By r²SCAN+rVV10, on W(110) the inhibitor stays unless it decomposes, and on Si₃N₄ it reacts too slowly to stay. On W(110) the layer's form comes from scission of its O–H bond, but a lone molecule mostly reacts by scission of one of its C–H bonds, from which no way to that form was calculated. On W(110) no rate is given for the layer's loss by heat. On Si₃N₄ the inhibitor would react in about 10^3.4 s, so a longer dose or a slightly lower barrier would leave some of it. On Si₃N₄ the inhibitor's own barrier is rough, as its top is no saddle.", "without the inhibitor": "By r²SCAN+rVV10, on W(110) the precursor binds by 4.1 eV and stays, and is assumed to be taken up at every collision, which is an upper limit, as any barrier on its way in is left out. On W(110) its bound state already has a bond far longer than in the gas, and so is partly reacted. On Si₃N₄ the precursor is taken up by reacting (N–H* + MoOF₄ → N–MoOF₃* + HF), at about 10^4 s⁻¹. Its calculated uptake is within tenfold on the two by all 3 methods. It's over 1 s⁻¹ on both by all 3 methods."}}, "run_times": {"about": "Measured hours of all the calculations that this pair draws on, most of which other records share. A card is a GPU.", "programs": ["dft", "dft", "PET-MAD-S 1.6.0", "simple-dftd3 1.7"], "r²SCAN+rVV10": {"core_hours": 1196.84, "card_hours": 0.22}, "rev-vdW-DF2": {"core_hours": 175.16}, "optB88-vdW": {"core_hours": 158.51}, "HSE06-D3(BJ)": {"core_hours": 8.09, "card_hours": 0.15}, "ωB97M-V": {"core_hours": 2.83, "card_hours": 0.18}, "searches, and other runs": {"core_hours": 508.54, "card_hours": 0.31}}}